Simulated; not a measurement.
{"formula": "Ba3Co(CN)3", "space_group": "P6_3/m", "property": "dielectric response", "method": {"name": "r²SCAN perturbation theory, at 0 K", "program": "dft", "known_error": "In our tests against measurements, in r²SCAN, electronic permittivities over 5, in transition metals' compounds, were typically 16% too high (12 crystals), and static ones under 20 in those compounds were 13% off (10, mostly measured at room temperature)."}, "notes": ["In our tests on crystals that have gaps under 1.5 eV and no Pb or Bi, the electronic permittivity was up to 40% off.", "The indices and the reflectance, at normal incidence, hold well below the gap and above the vibrations, and the polarisability is by Clausius and Mossotti's relation. A single permittivity is a mean over directions, and the single index and the reflectance follow from the mean electronic permittivity. The principal indices are listed lowest first, and the birefringence is their spread.", "Tensors have x along a and y in the plane of a and b, and a Born tensor is that of the atom at its site's listed position, with a row for each direction of the field.", "The listed frequencies are harmonic, at Γ and transverse, with each degenerate set given once. Stability away from Γ wasn't calculated."], "caution": "Some of these results are doubtful; see the notes after them.", "values": {"static_permittivity": 13.9, "electronic_permittivity": 6.21, "ionic_permittivity": 7.7, "refractive_index": 2.49, "principal_refractive_indices": [2.351, 2.559, 2.559], "birefringence": 0.209, "reflectance_below_the_gap": 0.183, "electronic_polarisability_Å3_per_formula_unit": 31.2, "static_permittivity_tensor": [[15.0, 0, 0], [0, 15.0, 0], [0, 0, 11.8]], "electronic_permittivity_tensor": [[6.55, 0, 0], [0, 6.55, 0], [0, 0, 5.53]], "born_charges_e": [{"site": "Ba", "mean": 2.56, "tensor": [[1.74, -1.09, 0], [-1.54, 3.39, 0], [0, 0, 2.55]]}, {"site": "Co", "mean": -3.78, "tensor": [[-3.58, -0.03, 0], [0.03, -3.58, 0], [0, 0, -4.18]]}, {"site": "C", "mean": 1.56, "tensor": [[3.75, -0.49, 0], [-0.02, 0.43, 0], [0, 0, 0.51]]}, {"site": "N", "mean": -2.86, "tensor": [[-5.38, -0.22, 0], [-0.26, -1.55, 0], [0, 0, -1.66]]}], "infrared_active_frequencies_cm-1": [81, 126, 145, 181, 226, 582, 603, 616, 1686], "permittivity_that_each_adds": [0.12, 1.29, 3.65, 1.47, 0.71, 0.11, 0.08, 0.01, 0.25], "other_optical_frequencies_cm-1": [61, 61, 64, 73, 74, 79, 86, 91, 113, 128, 130, 154, 179, 179, 219, 223, 230, 428, 429, 515, 516, 532, 533, 580, 604, 618, 1661, 1740, 1755], "highest_polar_longitudinal_frequency_cm-1": 1735}, "measured": ["Measured: highest zone-centre phonon 1696 cm⁻¹ (Raman)."], "structure": {"cell": {"a": 9.069, "c": 5.775}, "sites": [["Ba", "6h", 0.3775, 0.0691, 0.25], ["Co", "2c", "1/3", "2/3", 0.25], ["C", "6h", 0.156, 0.6941, 0.25], ["N", "6h", 0.0317, 0.7155, 0.25]], "relaxed_in": "r²SCAN", "starting_structure": "a calculated one from the Materials Project"}, "ground_state": {"method": "r²SCAN", "program": "dft", "energy_above_hull_meV_per_atom": 0, "magnetic_order": "none"}, "notes_on_the_results": {"notes": ["The k-mesh may be coarse for the vibrations. It wasn't refined further, since a small error in their forces would change the static permittivity by under 4%.", "The least direct gap is only 1.37 eV in r²SCAN, whose gaps are usually too narrow, so the electronic permittivity and the figures that grow with it may be too large. In our tests r²SCAN's ε∞ was 7% above measurement in GaAs, but 29% in Cu₂O, whose band edge has d states.", "Of the 7.70 that the ions add to the mean permittivity, 3.65 comes from the vibration at 145 cm⁻¹ (kinetic energy 36% Co, 27% Ba, 23% N and 13% C), 1.47 from that at 181 cm⁻¹ (78% N and 11% Co) and 1.29 from that at 126 cm⁻¹ (79% Co and 15% Ba). The lowest vibration that adds 0.1 or more is at 81 cm⁻¹ (94% Ba), and adds 0.12. The polar vibrations' mean frequency, weighted by what each adds and taken over inverse squares, is 152 cm⁻¹.", "The lowest optical vibration's kinetic energy is 93% Ba, and the highest one's 59% C and 41% N.", "The structure's symmetry forbids piezoelectricity.", "The remaining notes are on the crystal's structure and ground state.", "At its size, the gap in r²SCAN is typically 20 to 40% too narrow, by our tests, and can be under half the real one."]}, "run_times": {"this_property": ["r²SCAN DFPT Γ-point phonons, permittivity and Born charges with their ground state (20 atoms, 96 k-points, further k-points of its own for the field's response): 2.1 min on 16 vCPUs (AMD EPYC)."]}}